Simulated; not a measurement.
{"formula": "La2CuZnO6", "space_group": "R-3", "property": "magnetic moments under pressure", "method": {"name": "r²SCAN, from cells of slightly less and more volume with the shape and atoms relaxed, at 0 K", "program": "dft", "known_error": "In our tests of r²SCAN on three strongly magnetic metals, the net moment's fall with pressure was within 12% of the measured one in two of them, but three times too small in YFe₂, and in 29 crystals whose d ln m/d ln V was 1 or more, another meta-GGA found no magnetic order in half, and typically differed by a factor of two in the rest."}, "notes": ["The remaining notes are on the crystal's structure and ground state.", "Without a U, r²SCAN can turn an insulating oxide or halide with moments into a metal.", "r²SCAN can give a metal moments that are too large, or that the real one lacks, and can choose the wrong order."], "caution": "The crystal's structure or ground state is in some doubt; see the notes after the results.", "structure": {"cell": {"a": 5.542, "c": 13.214}, "sites": [["La", "6c", 0, 0, 0.2493], ["Cu", "3a", 0, 0, 0], ["Zn", "3b", 0, 0, 0.5], ["O", "18f", 0.0086, 0.4453, 0.7491]], "relaxed_in": "r²SCAN", "starting_structure": "a calculated one from the Alexandria database"}, "values": {"log_moment_slope_with_log_volume": 0.06, "hydrostatic_bulk_modulus_GPa": 167}, "ground_state": {"method": "r²SCAN", "program": "dft", "energy_above_hull_meV_per_atom": 46, "magnetic_order": "ferromagnetic"}, "notes_on_the_results": {"notes": ["With 2% less and more volume (steps of 0.02 in ln V), and the shape and atoms relaxed, in the same magnetic order, the pressure changes by +3.49 and −3.17 GPa, which is a bulk modulus of 167 GPa. Each 1% of volume changes a by 0.35% and c by 0.31%.", "The integral of the spin density's size, which is 0.11 μB per atom, changes by −0.15% when squeezed and by +0.09% when stretched, so d ln m/d ln V is 0.06. The net moment doesn't change.", "The remaining notes are on the crystal's structure and ground state.", "The Cu ions lie on a symmetry axis and, by a rough count from the net moment, may have their d level partly filled, and no run started from a Jahn–Teller distortion that alternates from ion to ion. So r²SCAN could have missed a gap that needs such a distortion, or an order of the orbitals or charges."]}, "run_times": {"this_property": ["r²SCAN relaxation in a fixed cell, 5 runs (10 atoms, 9×9×9 k-mesh, spin-polarised): from 20 s (1 step) to 41 s (3 steps) on 16 vCPUs (Intel Xeon), summing to 2.5 min."]}}